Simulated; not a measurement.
{"formula": "MnCoIrSn", "space_group": "F-43m", "property": "relaxed structure and formation energy", "method": {"name": "r²SCAN", "program": "our DFT code", "known_error": "On magnetic metals in our tests, it missed measured formation enthalpies by 0.08 eV per atom and volumes by 2% on average. Its competing phases and elements may have used any of our builds. Put on one zero, their energies agreed within 0.13 meV per atom in nine of ten, but about one magnetic run in fifty ended in another state."}, "notes": ["A learned potential took the relaxation's first steps, and DFT finished it. No distortion of lower symmetry was looked for, except any that an order of spins or orbitals brings, so the crystal may be unstable against one.", "The values with spin–orbit coupling rest on a further run, with no atom moved and the spins started along c. All the others leave it out. In our tests on six compounds, our DFT code and VASP differed by 0.01 eV per atom on average in the coupling's effect on the formation energy.", "The hull is built from a list of measured and predicted phases of these elements, in the same method. Most of those were relaxed by a learned potential and then loosely by DFT, which in a few left the potential's cell as it was.", "In our tests the cohesive energies of 22 transition metals missed by 0.4 eV per atom on average, and a compound carries its elements' errors in proportion.", "The states at the Fermi level are averaged over about 0.1 eV.", "Our list of phases has no other structure of this formula, so none was compared.", "r²SCAN puts the magnetic metals Cr, Fe and Co too low in energy beside many of their compounds, so one that has been made can seem unstable, most of all where that element is among its competing phases. In our tests, the formation energies of CoSb, Co₂P, Zr₂Co, HfCo₂, FeGe, FeSi and Cr₃Si lay about 0.1 to 0.2 eV per atom above measured ones, but those of Pt's alloys with Cr or Fe (CrPt₃, FePt, FePt₃ and Fe₃Pt) lay about as far below. r²SCAN puts grey tin, the reference for Sn, about 0.1 eV per atom too far below white tin, the metal (against the real difference in Mehl et al., arXiv:2010.07168). So a metal's formation energy can be about 0.1 eV too high for each Sn atom, as our fit to measured intermetallics also finds, with a wide scatter. That changes its energy above the hull only where elemental Sn is a competing phase.", "r²SCAN can give a metal moments that are too large, or that the real one lacks, and can choose the wrong order."], "structure": {"cell": {"a": 6.164}, "sites": [["Mn", "4a", 0, 0, 0], ["Co", "4c", 0.25, 0.25, 0.25], ["Ir", "4d", 0.75, 0.75, 0.75], ["Sn", "4b", 0.5, 0.5, 0.5]], "relaxed_in": "r²SCAN", "before_relaxation": {"source": "a calculated one from the Open Quantum Materials Database", "space_group": "F-43m", "cell": {"a": 6.173}, "sites": [["Mn", "4a", 0, 0, 0], ["Co", "4c", 0.25, 0.25, 0.25], ["Ir", "4d", 0.75, 0.75, 0.75], ["Sn", "4b", 0.5, 0.5, 0.5]]}}, "values": {"formation_energy_eV_per_atom": -0.281, "energy_above_hull_meV_per_atom": 6, "cohesive_energy_eV_per_atom": 4.87, "band_gap_eV": 0.0, "states_at_fermi_level_per_eV_per_atom": 0.29, "unenhanced_sommerfeld_coefficient_mJ_per_K2_per_mol_of_atoms": 0.69, "density_g_per_cm3": 12.05, "volume_Å3_per_atom": 14.64, "magnetic_order": "ferromagnetic", "kind_of_order_is_decided_in_this_method": true, "net_moment_μB_per_formula_unit": 5.12, "formation_energy_with_spin_orbit_eV_per_atom": -0.269, "band_gap_with_spin_orbit_eV": 0.0, "states_at_fermi_level_with_spin_orbit_per_eV_per_atom": 0.3, "dimensions_of_bonding": 3, "is_polar": false, "nearest_neighbours_Å": {"Co–Sn": 2.67, "Mn–Co": 2.67, "Mn–Ir": 2.67}, "neighbours": {"Mn": "4 Co at 2.67 Å, 4 Ir at 2.67 Å and 6 Sn at 3.08 Å", "Co": "4 Mn at 2.67 Å, 4 Sn at 2.67 Å and 6 Ir at 3.08 Å", "Ir": "4 Mn at 2.67 Å, 4 Sn at 2.67 Å and 6 Co at 3.08 Å", "Sn": "4 Co at 2.67 Å, 4 Ir at 2.67 Å and 6 Mn at 3.08 Å"}, "lowest_mixture_of_other_formulas": [{"formula": "MnCo2", "space_group": "Cmmm", "share_of_atoms": 0.375, "formation_energy_eV_per_atom": -0.151, "structure_is_from": "our own calculations"}, {"formula": "IrSn2", "space_group": "Fm-3m", "share_of_atoms": 0.375, "formation_energy_eV_per_atom": -0.298, "structure_is_from": "the Materials Project"}, {"formula": "MnIr", "space_group": "P4/mmm", "share_of_atoms": 0.25, "formation_energy_eV_per_atom": -0.471, "structure_is_by_analogy": true}], "energy_above_that_mixture_meV_per_atom": 6}, "notes_on_the_results": {"notes": ["The formation energy is relative to antiferromagnetic δ-Mn (lower in r²SCAN than its usual form), ferromagnetic fcc Co (lower in r²SCAN than its usual form), fcc Ir and grey Sn."]}, "run_times": {"relaxation_and_ground_state": ["The learned potential PET-OMat, first guess at the structure, which DFT may not use (4 atoms): 9 s on 4 vCPUs (AMD EPYC).", "Our DFT code, r²SCAN single point, 9 runs (spin-polarised): from 4 s (4 atoms, 8×8×8 k-mesh, light settings) to 31 s (16 atoms, 128 k-points, light settings) on 4 vCPUs, summing to 2.2 min.", "Our DFT code, r²SCAN single point, 3 runs (spin-polarised): from 8 s (8 atoms, 756 k-points) to 60 s (16 atoms, 392 k-points) on 16 vCPUs, summing to 80 s.", "Our DFT code, r²SCAN relaxation (4 atoms, 9×9×9 k-mesh, spin-polarised, 2 steps): 12 s on 4 vCPUs (Intel Xeon).", "Our DFT code, r²SCAN relaxation, 4 runs (spin-polarised): from 9 s (4 atoms, 15×15×15 k-mesh, 4 steps) to 26 s (16 atoms, 200 k-points, 6 steps) on 16 vCPUs (AMD EPYC), summing to 61 s.", "Our DFT code, r²SCAN single point with band energies (4 atoms, 15×15×15 k-mesh, bands at 132 k-points, spin-polarised): 31 s on 4 vCPUs (Intel Xeon).", "Our DFT code, r²SCAN single point with density of states (4 atoms, 13×13×13 k-mesh, spin-polarised): 20 s on 4 vCPUs (Intel Xeon).", "Our DFT code, r²SCAN+SOC single point with density of states (4 atoms, 13×13×13 k-mesh): 21 s on 16 vCPUs (AMD EPYC).", "Together these used 57 vCPU-minutes."]}}